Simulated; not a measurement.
{"formula": "C13H11AgClN3", "space_group": "P-1", "property": "orbital make-up of the electronic states", "method": {"name": "r²SCAN+rVV10, with Löwdin's projections of the states", "program": "our DFT code", "known_error": "In our tests on 61 crystals, our DFT code and VASP agreed within 0.05 eV on a centre and 1 point on a share nine times in ten, but another choice of orbitals often changes a share by 10 to 60% of itself, and typically moves a centre by 0.1 eV, or by 0.3 for an early metal's d and 0.7 for a metal's p."}, "notes": ["Our DFT code projects the states on free atoms' orbitals, made orthogonal by Löwdin's method, and our own script averages over energy, so counts and shares are approximate.", "A shell's centre is the mean energy of the middle 80% of its filled states, over all its element's atoms, and its marks are the means around their 10% and 90% points. Its count includes its share of the bonds, so a formally empty shell has one too.", "Energies are from the valence-band top, and states are counted down to −12 eV. A shell may have gaps between its marks, so its centre is a mean and needn't be a level. Weight in a distant band can pull a mark far out, and the centre too.", "The shares of the highest filled and the lowest empty state are means over any states that are degenerate with them. Those within 0.3 eV can differ, since a flatter band nearby can outweigh that state.", "The rest of the states lies in shells that aren't named, such as most elements' outer s, or in no orbital, as between the atoms. Most metals' empty p shells aren't projected on, so their neighbours' counts and shares take in part of that weight.", "The remaining notes are on the crystal's structure and ground state.", "r²SCAN+rVV10 puts Cu's and Ag's filled d levels too high, so such a compound's gap is typically 0.6 to 1.1 eV too narrow, and can close."], "caution": "Some of these results are doubtful; see the notes after them.", "structure": {"cell": {"a": 7.319, "b": 8.739, "c": 9.908, "alpha": 80.03, "beta": 72.56, "gamma": 86.67}, "sites": [["Ag", "2i", 0.1154, 0.1346, 0.099], ["C", "2i", 0.0057, 0.7478, 0.4772], ["C", "2i", 0.0985, 0.2063, 0.2911], ["C", "2i", 0.1412, 0.7612, 0.3398], ["C", "2i", 0.1733, 0.3163, 0.4627], ["C", "2i", 0.2173, 0.8899, 0.5588], ["C", "2i", 0.2385, 0.6157, 0.9737], ["C", "2i", 0.2872, 0.3937, 0.5319], ["C", "2i", 0.3076, 0.8382, 0.3145], ["C", "2i", 0.3354, 0.7539, 0.9533], ["C", "2i", 0.3449, 0.9031, 0.4263], ["C", "2i", 0.3241, 0.5038, 0.8905], ["C", "2i", 0.4151, 0.323, 0.2219], ["C", "2i", 0.4981, 0.4657, 0.2098], ["N", "2i", 0.0471, 0.8134, 0.5848], ["N", "2i", 0.2319, 0.2853, 0.3229], ["N", "2i", 0.5059, 0.7853, 0.8568], ["H", "2i", 0.1066, 0.7126, 0.2573], ["H", "2i", 0.0996, 0.5969, 0.0533], ["H", "2i", 0.231, 0.3603, 0.6478], ["H", "2i", 0.2722, 0.8453, 0.0146], ["H", "2i", 0.2326, 0.9371, 0.6491], ["H", "2i", 0.2825, 0.5204, 0.5054], ["H", "2i", 0.2566, 0.3926, 0.9036], ["H", "2i", 0.4251, 0.5519, 0.2735], ["H", "2i", 0.4145, 0.8529, 0.2104], ["H", "2i", 0.4371, 0.3569, 0.5006], ["H", "2i", 0.4776, 0.9643, 0.4034], ["Cl", "2i", 0.1717, 0.1176, 0.8517]], "relaxed_in": "r²SCAN+rVV10", "starting_structure": "a measured one from the Crystallography Open Database"}, "values": {"filled_shells": {"Ag 4d": {"electrons_per_atom": 9.8, "centre_eV": -2.48, "lower_mark_eV": -4.1, "upper_mark_eV": -1.0}, "C 2p": {"electrons_per_atom": 2.7, "centre_eV": -5.56, "lower_mark_eV": -9.5, "upper_mark_eV": -1.7}, "N 2p": {"electrons_per_atom": 3.1, "centre_eV": -5.86, "lower_mark_eV": -10.5, "upper_mark_eV": -1.9}, "H 1s": {"electrons_per_atom": 0.7, "centre_eV": -6.32, "lower_mark_eV": -9.8, "upper_mark_eV": -4.2}, "Cl 3p": {"electrons_per_atom": 5.7, "centre_eV": -2.12, "lower_mark_eV": -3.8, "upper_mark_eV": -1.0}}, "shares_within_0.3_eV_of_the_valence_band_top_percent": {"C 2p": 63, "Ag 4d": 15, "Cl 3p": 9, "N 2p": 3, "H 1s": 2, "the rest": 7}, "shares_within_0.3_eV_of_the_conduction_band_bottom_percent": {"C 2p": 82, "N 2p": 12, "H 1s": 1, "the rest": 4}, "shares_of_the_highest_filled_state_percent": {"C 2p": 72, "Ag 4d": 11, "Cl 3p": 7, "H 1s": 2, "N 2p": 2, "the rest": 5}, "shares_of_the_lowest_empty_state_percent": {"C 2p": 79, "N 2p": 14, "H 1s": 1, "Ag 4d": 1, "the rest": 5}}, "ground_state": {"method": "r²SCAN+rVV10", "program": "our DFT code", "energy_above_hull_meV_per_atom": 255, "magnetic_order": "none"}, "notes_on_the_results": {"notes": ["What a shell has below the lowest energy that is counted, as in the 2s bands of N, O and F, is left out, so its count can be short. That limit may run through a band here, so the marks and centres of N 2p may depend on it.", "The remaining notes are on the crystal's structure and ground state.", "The crystal's relaxation moved far from the starting structure.", "Its volume ends 6% smaller than in the measured structure from which it began. The calculation leaves out thermal and zero-point expansion."]}, "run_times": {"this_property": ["Our DFT code, r²SCAN+rVV10 single point with density of states (58 atoms, 36 k-points, 336-point k-mesh for the density of states): 2.8 min on 16 vCPUs (Intel Xeon)."]}}